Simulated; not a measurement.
{"formula": "Sr3LuCrO6", "space_group": "R-3c", "property": "a calculation that gave no result", "of": {"calculation": "magnetocrystalline anisotropy", "settings": {"functional": "r2SCAN", "self-consistent": false}}, "method": {"name": "magnetocrystalline anisotropy, for the crystal as relaxed in r²SCAN+U (U = 1 eV on Cr)", "program": "dft"}, "notes": ["The remaining notes are on the crystal's structure and ground state.", "In our tests on oxides, the gap in r²SCAN with a U missed measured ones by 0.5 eV on average, and was about as often too wide as too narrow.", "r²SCAN+U can choose the wrong magnetic order, or give one to a crystal that really has none."], "structure": {"cell": {"a": 9.746, "c": 11.172}, "sites": [["Sr", "18e", 0.366, 0, 0.25], ["Lu", "6a", 0, 0, 0.25], ["Cr", "6b", 0, 0, 0], ["O", "36f", 0.0201, 0.1729, 0.3885]], "relaxed_in": "r²SCAN+U (U = 1 eV on Cr)", "starting_structure": "a guess, made by putting other elements into another crystal's structure, and relaxing or resizing it with learned potentials"}, "ground_state": {"method": "r²SCAN+U", "program": "dft", "energy_above_hull_meV_per_atom": 0, "magnetic_order": "antiferromagnetic"}, "notes_on_the_results": {"notes": ["The anisotropy is not settled, since the spins' response to spin–orbit coupling comes out unstable in second variation. Self-consistent runs, which don't need that response, weren't made. An unstable response may be the method's fault, or the calculated collinear order may be no minimum."]}, "run_times": {"this_calculation": ["r²SCAN single point with force-theorem magnetic anisotropy, stopped by an error, 3 runs (22 atoms, 32 k-points, spin-polarised): 23 to 58 s each on 16 vCPUs (Intel Xeon), summing to 1.9 min.", "r²SCAN single point (22 atoms, 32 k-points, spin-polarised): 52 s on 4 vCPUs (Intel Xeon).", "pymatgen, Ewald sums of magnetic dipoles: 1 s on 4 vCPUs (Intel Xeon).", "Together these used 34 vCPU-minutes."]}}